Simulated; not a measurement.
{"formula": "C10H6CdN12", "space_group": "I4_1/amd", "property": "refractive index and optical absorption", "method": {"name": "r²SCAN+rVV10 by independent particles, moved to HSE06's gap, without excitons, local fields, phonons or spin–orbit coupling", "program": "dft", "known_error": "In our tests on 54 crystals with direct gaps over 1.2 eV, it missed the refractive index measured below the gap by 3% on average, while Abbe numbers were about a quarter too high, and absorption near the edge was often only half the measured."}, "notes": ["Local fields would lower the index and the absorption most for light polarised perpendicular to its layers. In our tests on four layered semiconductors, that index less the one within the layers was 0.2 to 0.6 too high, so a large birefringence may be half the real one, and a small one many times too small or of the wrong sign.", "The remaining notes are on the crystal's structure and ground state.", "The gap in r²SCAN+rVV10 is typically 20 to 30% too narrow, by our tests."], "structure": {"origin_choice": 2, "cell": {"a": 6.448, "c": 32.548}, "sites": [["Cd", "4a", 0, 0.75, 0.125], ["C", "8e", 0, 0.25, 0.1218], ["C", "8e", 0, 0.25, 0.1665], ["C", "8e", 0, 0.25, 0.2479], ["C", "16h", 0, 0.0661, 0.2258], ["N", "16h", 0, 0.0647, 0.1848], ["N", "16h", 0, 0.0806, 0.0985], ["N", "16h", 0, 0.1484, 0.0596], ["H", "8e", 0, 0.25, 0.2812], ["H", "16h", 0, 0.0828, 0.7588]], "relaxed_in": "r²SCAN+rVV10", "starting_structure": "a measured one from the Crystallography Open Database"}, "values": {"refractive_index_at_long_wavelengths": 1.77, "electronic_permittivity": 3.14, "refractive_index_at_589_nm": 1.82, "refractive_index_at_589_nm_by_polarisation": {"across c": 1.7, "along c": 2.04}, "birefringence_at_long_wavelengths": 0.296, "birefringence_at_589_nm": 0.341, "abbe_number": 23, "onset_of_direct_absorption_at_1_per_μm_eV": 4.51, "onset_above_band_gap_eV": 0.08, "onset_of_direct_absorption_at_10_per_μm_eV": 4.67, "direct_absorption_at_589_nm_per_μm": 0, "efficiency_of_an_ideal_solar_cell_0.5_μm_thick_by_direct_absorption_percent": 0.0}, "ground_state": {"method": "r²SCAN+rVV10", "program": "dft", "energy_above_hull_meV_per_atom": 261, "magnetic_order": "none"}, "notes_on_the_results": {"notes": ["Every transition is moved up by 0.89 eV, which makes the least direct gap 4.43 eV, as in HSE06. That is also its band gap.", "The transition across r²SCAN+rVV10's least direct gap, at Γ, is forbidden or nearly so: its Kane energy 2|p|²/m is under 0.01 eV. The first transition at that point whose mean Kane energy is 1 eV or more lies 0.23 eV higher.", "The polarisations' onsets lie close together: their spread, from where one reaches 1 per μm to where all do, is 0.07 eV.", "Up to 11 eV, the mean ε₂, smoothed by 0.1 eV, has peaks of 3.8 at 5.5 eV, 5.5 at 6.9 eV, 2.6 at 7.8 eV and 1.6 at 9.3 eV.", "The onsets share the error of HSE06's gap. In our tests on crystals other than halides to which it gave 4 to 6 eV, HSE06 missed 14 measured band gaps by 0.4 eV on average, nearly always too narrow, and 28 edges of absorption by as much, either way."]}, "run_times": {"this_property": ["HSE06 single point with band energies (58 atoms, 9 k-points, bands at 5 k-points): 52 s on 16 vCPUs (AMD EPYC).", "r²SCAN+rVV10 single point with independent-particle optics, 2 runs (58 atoms, 25 k-points): 26 s (1 k-point for the optics, 93 empty bands) and 2.6 min (154 empty bands, k·p interpolation between the k-points) on 16 vCPUs (AMD EPYC).", "Together these used 63 vCPU-minutes."]}}